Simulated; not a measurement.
{"conductor": "TiSi2 (C54)", "space_group": "Fddd", "boundary": "(113) twin boundary", "disorientation_deg": 69, "guest": "B as an interstitial", "series": ["The resistance that guests add to the (113) twin boundary of TiSi2 (C54)", "The resistance that B adds to conductors' grain boundaries"], "method": "Landauer transmission at zero bias between two semi-infinite perfect crystals, from plane-wave PAW DFT in our DFT code, in r²SCAN, PBEsol and LAK (the meta-GGA of Lebeda, Aschebrock and Kümmel), all on one structure. The junction's potential comes from a slab of 129 atoms, with about 15 Å or more of each crystal, k-points that span 38 Å or more, a Gaussian smearing of 0.1 eV and no search for lower electronic states. Each crystal's potential comes from a bulk run of its own. The plane waves fade out smoothly around 360 eV in r²SCAN, 330 eV in PBEsol and 570 eV in LAK. The conductance per area, G, is averaged over the electrons' energies at 300 K, with the atoms at rest, and is summed over 916 inequivalent k-points in r²SCAN, which the program refined. With G₁ and G₂ the perfect crystals' ballistic conductances, the specific resistance is 1/G − (1/G₁ + 1/G₂)/2, a formula that takes the arriving electrons' directions to be randomised. 1 fΩ m² is 10⁻¹⁵ Ω m². Those sizes and methods are of the cell with 2.79 guests per nm². The clean boundary has the same cutoffs, in its own repeat.", "structure_found_by": "The clean boundary is flat, ordered and at 0 K. 7,218 trials on interatomic potentials, ranked by the learned potential PET-MAD, proposed its forms, at the crystal's own composition. r²SCAN relaxed the best in a periodic bicrystal, whose boundaries are about 14 Å apart, and this is the lowest that ended soundly, or the simplest that ties with it. It was then set between two perfect crystals at r²SCAN's lattice, which were held at the offset of that bicrystal's grains, and r²SCAN relaxed the 20 Å between them again, in a slab with about 7 Å or more of each. At 1.4 guests per nm², a learned potential proposed the guest's sites, r²SCAN relaxed 6 of them, and the lowest sound one was taken. Each denser cell starts from that site in a smaller repeat, with no new search, so it needn't be the lowest form at its coverage, and whether it would form wasn't calculated. Every cell was relaxed as a bicrystal with guests at one of its two boundaries, whose grains could part and slide, and then between perfect crystals as the clean one was. The guests are an ordered array, and not a random one. The dilute guest had no moment over 0.1 μB, so no cell has spin.", "tests": "On 15 ordered grain boundaries in 11 conductors, 25 Å of each crystal in the slab changed the resistance by at most 0.5%. Relaxing a region about 10 Å thicker around each of those boundaries changed its resistance by at most 2%. As a second code, SIESTA with TBtrans repeated 200 of our smaller ordered boundaries in PBEsol, on the same structures and by the same formula. Of those, 95 had a guest, and 183 were drawn at random. It gave no result on 2 more. Our DFT code's whole resistance differed from SIESTA's by a median 1.3%, and by at most 20%. In seven null tests, in which the guest was the host's own atom in a shaken supercell, the resistance came within 1.5% of the clean boundary's, and our margin for a real change is twice that. Without the refined run, what the guests add in the main method moved by a median 0.2% of the clean boundary's resistance, and by at most 3%, in 51 cells of 19 cases. A null test at copper's coherent twin was then 3.6% off, so without that run the margin is 7% at a boundary that reflects under a tenth.", "lab_check": "We found no usable measurement of what a known amount of an impurity adds to a boundary's resistance. On elemental metals' clean boundaries this method missed its lab check, as in earlier studies, since real polycrystals resisted up to several times as much.", "the_dilute_site": {"about": "In r²SCAN, PBEsol and RPBE, on r²SCAN's structures, scaled to each method's lattice, at a fixed length and at 0 K. A negative energy favours the boundary over the guest's lowest such site in the bulk. In 20 tests, twice the area moved such an energy by about 0.04 eV on average (3 to 6% of the mean size), and by 0.2 eV at most. The lab check above isn't of these energies.", "sort": "an added atom", "distance_from_the_boundary's_plane_A": 1.11, "segregation_energy_eV": {"r²SCAN": -0.74, "PBEsol": -0.84, "RPBE": -0.72}}, "by_coverage": [{"guests_per_nm2": 1.4, "guests'_spacing_along_their_rows_and_between_those_A": [8.3, 8.6], "doubts": ["Some of these results are doubtful; see the notes after them."], "results": {"r²SCAN": {"specific_resistance_fOhm_m2": 1.74, "conductance_per_fOhm_m2": 0.2936, "perfect_crystal's_ballistic_conductance_per_fOhm_m2": 0.6, "percent_of_channels_reflected": 51.1, "program's_estimate_of_the_k_sum's_error_in_the_conductance_percent": 0.7}, "PBEsol": {"specific_resistance_fOhm_m2": 1.74, "conductance_per_fOhm_m2": 0.2938, "perfect_crystal's_ballistic_conductance_per_fOhm_m2": 0.6, "percent_of_channels_reflected": 51.1, "program's_estimate_of_the_k_sum's_error_in_the_conductance_percent": 0.7}, "LAK": {"specific_resistance_fOhm_m2": 1.73, "conductance_per_fOhm_m2": 0.2957, "perfect_crystal's_ballistic_conductance_per_fOhm_m2": 0.604, "percent_of_channels_reflected": 51.1, "program's_estimate_of_the_k_sum's_error_in_the_conductance_percent": 0.7}}, "clean_boundary's_specific_resistance_fOhm_m2": {"r²SCAN": 1.67, "PBEsol": 1.66, "LAK": 1.66}, "added_resistance_fOhm_m2": {"r²SCAN": 0.07, "PBEsol": 0.08, "LAK": 0.07}, "added_as_percent_of_the_clean": {"r²SCAN": 4, "PBEsol": 5, "LAK": 4}, "agreement": "All 3 methods with a value have it raise the resistance, by 4% to 5%.", "in_r²SCAN": {"guest's_neighbours_within_1.25_times_its_shortest_bonds_A": {"Si": [2.0, 2.08, 2.1], "Ti": [2.41, 2.45, 2.46, 2.51]}, "widening_over_the_clean_boundary_A": 0.0, "grains'_slide_from_the_start_A": 0.04, "largest_change_in_a_distance_under_3.5_A_from_the_start_A": 0.02, "guest's_Bader_charge_e": -1.94}, "notes_on_the_results": {"doubts": ["In r²SCAN and PBEsol and LAK this cell or the clean one lacks the second, refined self-consistent run, so their difference is less sure."]}}, {"guests_per_nm2": 2.79, "guests'_spacing_along_their_rows_and_between_those_A": [4.8, 7.5], "doubts": ["Some of these results are doubtful; see the notes after them."], "results": {"r²SCAN": {"specific_resistance_fOhm_m2": 1.68, "conductance_per_fOhm_m2": 0.2987, "perfect_crystal's_ballistic_conductance_per_fOhm_m2": 0.6, "percent_of_channels_reflected": 50.2, "program's_estimate_of_the_k_sum's_error_in_the_conductance_percent": 0.6}, "PBEsol": {"specific_resistance_fOhm_m2": 1.68, "conductance_per_fOhm_m2": 0.2987, "perfect_crystal's_ballistic_conductance_per_fOhm_m2": 0.6, "percent_of_channels_reflected": 50.2, "program's_estimate_of_the_k_sum's_error_in_the_conductance_percent": 0.6}, "LAK": {"specific_resistance_fOhm_m2": 1.67, "conductance_per_fOhm_m2": 0.3009, "perfect_crystal's_ballistic_conductance_per_fOhm_m2": 0.604, "percent_of_channels_reflected": 50.2, "program's_estimate_of_the_k_sum's_error_in_the_conductance_percent": 0.6}}, "clean_boundary's_specific_resistance_fOhm_m2": {"r²SCAN": 1.67, "PBEsol": 1.66, "LAK": 1.66}, "added_resistance_fOhm_m2": {"r²SCAN": 0.01, "PBEsol": 0.02, "LAK": 0.01}, "added_as_percent_of_the_clean": {"r²SCAN": 1, "PBEsol": 1, "LAK": 1}, "agreement": "The change is within our margin of 3% in every method.", "in_r²SCAN": {"guest's_neighbours_within_1.25_times_its_shortest_bonds_A": {"Si": [2.0, 2.05, 2.06], "Ti": [2.4, 2.47]}, "widening_over_the_clean_boundary_A": 0.02, "grains'_slide_from_the_start_A": 0.18, "largest_change_in_a_distance_under_3.5_A_from_the_start_A": 0.26, "guest's_Bader_charge_e": -2.07}, "notes_on_the_results": {"doubts": ["In r²SCAN and PBEsol and LAK this cell or the clean one lacks the second, refined self-consistent run, so their difference is less sure."]}}], "the_boundary": {"about": "In r²SCAN, for the clean boundary in the periodic bicrystal. A bond joins unlike atoms within 3.47 Å. An atom is disturbed if its neighbours lie, as a root mean square, over a tenth of the shortest bond from their places in either grain.", "lattice_constants_A": [4.779, 8.228, 8.521], "energy_J_m2": 1.369, "excess_volume_A3_per_A2": 0.21, "repeat's_area_A2": 35.8, "the_boundary's_plane_is": "no mirror or glide plane", "disturbed_atoms_per_nm2": 33.5, "net_bonds_missing_per_nm2": 5.6, "shortest_distances_A": {"bicrystal": {"Si–Si": 2.27, "Si–Ti": 2.44, "Ti–Ti": 3.12}, "bulk": {"Si–Si": 2.52, "Si–Ti": 2.55, "Ti–Ti": 3.19}}}, "structure_at_2.79_guests_per_nm2": {"guest's_place_among_the_atoms_between_counted_from_0": 24, "repeat_in_the_plane_A": [[4.7576, 0.0, 0.0], [-1.1574, 7.5218, 0.0]], "lower_crystal": {"fills_the_heights_below_A": 4.004, "vectors_A": [[-4.7576, 0.0, 0.0], [1.1574, -7.5218, 0.0], [-2.3574, 3.4055, 2.3408]], "atoms_A": [["Ti", 4.768, 3.465, 8.979], ["Ti", 5.946, 2.969, 6.053], ["Si", 8.281, 1.92, 2.746], ["Si", 5.969, 3.026, 3.507], ["Si", 8.348, 1.82, 5.263], ["Si", 3.545, 4.118, 6.843]]}, "atoms_between_A": [["Ti", 3.568, 4.176, 4.293], ["Si", 1.147, 0.711, 4.502], ["Si", 1.167, 5.322, 5.08], ["Si", 3.591, 1.818, 5.253], ["Si", 3.615, 6.434, 5.842], ["Ti", 1.196, 2.969, 6.055], ["Ti", 2.372, 0.06, 6.639], ["Si", 3.547, 4.123, 6.839], ["Si", -0.034, 1.209, 7.417], ["Si", 1.236, 5.222, 7.584], ["Si", 2.425, 2.315, 8.196], ["Ti", 3.596, 6.381, 8.381], ["Ti", 0.018, 3.462, 8.969], ["Si", 2.353, 0.014, 9.182], ["Si", 2.39, 4.6, 9.744], ["Si", 0.078, 1.088, 9.933], ["Si", 0.054, 5.716, 10.503], ["Ti", 2.4, 2.249, 10.781], ["Ti", 2.43, 6.832, 11.308], ["Si", 0.098, 3.444, 11.452], ["Si", 1.197, 0.424, 12.147], ["Si", 2.28, 4.529, 12.234], ["Si", 3.748, 1.35, 12.769], ["Ti", -0.069, 5.533, 13.053], ["B", 3.647, 3.367, 13.115], ["Ti", 1.263, 2.603, 13.741], ["Si", 2.304, 6.55, 13.786], ["Si", 3.28, 1.243, 15.015], ["Si", 1.278, 4.742, 15.084], ["Si", 1.095, 0.15, 15.151], ["Ti", 3.644, 3.708, 15.557], ["Ti", 2.555, 6.577, 16.277], ["Si", 1.241, 2.5, 16.369], ["Si", 0.101, 5.439, 17.04], ["Si", 3.61, 1.408, 17.338], ["Si", 2.453, 4.262, 17.771], ["Ti", 1.239, 0.288, 17.917], ["Ti", 0.095, 3.184, 18.574], ["Si", 2.495, 6.613, 18.787], ["Si", 2.441, 2.023, 19.399], ["Si", 0.054, 5.532, 19.549], ["Si", 0.033, 0.913, 20.111], ["Ti", 2.453, 4.387, 20.324], ["Ti", 1.279, 7.291, 20.915], ["Si", 0.098, 3.227, 21.114], ["Si", 3.679, 6.14, 21.708], ["Si", 2.411, 2.124, 21.892], ["Si", 1.232, 5.031, 22.462], ["Ti", 0.053, 0.977, 22.659], ["Ti", 3.634, 3.886, 23.251], ["Si", 1.297, 7.35, 23.459], ["Si", 1.272, 2.735, 24.049], ["Si", 3.609, 6.245, 24.218]], "upper_crystal": {"fills_the_heights_above_A": 24.51, "vectors_A": [[4.7576, 0.0, 0.0], [-1.1574, 7.5218, 0.0], [2.3574, -3.4055, 2.3408]], "atoms_A": [["Ti", -1.126, 3.885, 23.252], ["Ti", -2.304, 4.381, 20.326], ["Si", -4.639, 5.431, 17.02], ["Si", -2.327, 4.324, 17.78], ["Si", -4.706, 5.531, 19.536], ["Si", 0.097, 3.232, 21.116]]}}, "run_times": ["r²SCAN relaxation between two leads, in our DFT code (88 atoms): 13 s on one H200.", "r²SCAN relaxation of a bicrystal and its third vector, in our DFT code, 2 runs (144 to 145 atoms): 117 to 223 s each on 32 vCPUs (AMD EPYC, AMD EPYC 9755).", "r²SCAN relaxation between two leads, in our DFT code, 2 runs (89 to 177 atoms): 147 to 284 s each on 32 vCPUs (AMD EPYC, AMD EPYC 9755).", "r²SCAN transmission in our DFT code (257 atoms): 216 s on one H100.", "PBEsol transmission in our DFT code (257 atoms): 199 s on one H100.", "LAK transmission in our DFT code (257 atoms): 298 s on one H100.", "r²SCAN transmission in our DFT code, 2 runs (128 to 129 atoms): 2,066 to 2,360 s each on 32 vCPUs (AMD EPYC 9755).", "PBEsol transmission in our DFT code, 2 runs (128 to 129 atoms): 1,454 to 1,906 s each on 32 vCPUs (AMD EPYC 9755).", "LAK transmission in our DFT code, 2 runs (128 to 129 atoms): 2,284 to 3,132 s each on 32 vCPUs (AMD EPYC 9755, Intel Xeon).", "r²SCAN relaxation of a bicrystal and its third vector, in our DFT code, 2 runs (72 to 73 atoms): 75 to 105 s each on 16 vCPUs (AMD EPYC, Intel Xeon 6975P-C)."]}